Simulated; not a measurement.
{"formula": "BaIn3Al", "space_group": "I4mm", "property": "Bader charges", "method": {"name": "r²SCAN, with Bader's analysis of the density", "program": "our DFT code", "known_error": "In our tests on over 100 crystals, our DFT code's and VASP's mean charges of an element differed by 0.01 e in the median, and by about 0.3 e at most, in perchlorates, where our DFT code's match a calculation with all the electrons."}, "notes": ["Sites are numbered by element in the order of the structure's list, and are given only where an element's atoms differ by 0.05 e or more.", "A Bader charge is not an oxidation state: in a salt it's usually smaller, and in an alloy it also counts how the atoms share the space.", "Our own script averages the atoms' charges, and gives any maximum of the density on a bond between two like atoms of a non-metal or metalloid to those atoms.", "Electrons between the atoms, as in an electride, count as an atom's unless the density has a maximum there."], "values": {"mean_charges_e": {"Ba": 1.25, "In": -0.54, "Al": 0.37}, "charges_of_unlike_sites_e": {"In1": -0.68, "In2": -0.47}, "mean_basin_volumes_Å3": {"Ba": 29.2, "In": 30.8, "Al": 20.2}}, "structure": {"cell": {"a": 4.915, "c": 11.739}, "sites": [["Ba", "2a", 0, 0, 0], ["In", "2a", 0, 0, 0.3903], ["In", "4b", 0, 0.5, 0.2457], ["Al", "2a", 0, 0, 0.6222]], "relaxed_in": "r²SCAN", "starting_structure": "a calculated one from the Alexandria database"}, "ground_state": {"method": "r²SCAN", "program": "our DFT code", "energy_above_hull_meV_per_atom": 1, "magnetic_order": "none"}, "run_times": {"this_property": ["Our DFT code, r²SCAN single point with Bader charges (5 atoms, 600 k-points): 15 s on 4 vCPUs (AMD EPYC)."]}}